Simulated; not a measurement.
{"formula": "Sc6PtAs2Se3", "space_group": "C2/m", "property": "relaxed structure and formation energy", "method": {"name": "r²SCAN", "program": "dft", "known_error": "On compounds other than oxides and halides in our tests, it missed measured formation enthalpies by 0.06 eV per atom and volumes by 1.6% on average. Its competing phases and elements may have used any of our builds. Put on one zero, their energies agreed within 0.13 meV per atom in nine of ten, but about one magnetic run in fifty ended in another state."}, "notes": ["A learned potential took the relaxation's first steps, and DFT finished it. No distortion of lower symmetry was looked for, except any that an order of spins or orbitals brings, so the crystal may be unstable against one.", "The values with spin–orbit coupling rest on a further run, with no atom moved. All the others leave it out.", "The hull is built from a list of measured and predicted phases of these elements, in the same method. Most of those were relaxed by a learned potential and then loosely by DFT, which in a few left the potential's cell as it was.", "In our tests the cohesive energies of 22 transition metals missed by 0.4 eV per atom on average, and a compound carries its elements' errors in proportion.", "The states at the Fermi level are averaged over about 0.1 eV.", "A label such as Sc1 counts that element's sites, in the structure's order.", "Our list of phases has no other structure of this formula, so none was compared."], "values": {"formation_energy_eV_per_atom": -1.652, "energy_above_hull_meV_per_atom": 52, "cohesive_energy_eV_per_atom": 5.25, "band_gap_eV": 0.0, "states_at_fermi_level_per_eV_per_atom": 0.52, "unenhanced_sommerfeld_coefficient_mJ_per_K2_per_mol_of_atoms": 1.23, "density_g_per_cm3": 5.73, "volume_Å3_per_atom": 20.56, "magnetic_order": "none", "formation_energy_with_spin_orbit_eV_per_atom": -1.652, "band_gap_with_spin_orbit_eV": 0.0, "states_at_fermi_level_with_spin_orbit_per_eV_per_atom": 0.56, "dimensions_of_bonding": 3, "is_polar": false, "nearest_neighbours_Å": {"Sc–Pt": 2.66, "Sc–As": 2.68, "Sc–Se": 2.76}, "neighbours": {"Sc1": "1 Pt at 2.70 Å, 2 As at 2.70 Å and 3 Se (1 at 2.76 and 2 at 2.79 Å)", "Sc2": "3 As (2 at 2.68 and 1 at 2.69 Å) and 3 Se (2 at 2.77 and 1 at 2.81 Å) [ScAs₃Se₃ octahedron]", "Sc3": "2 Pt at 2.66 Å, 1 As at 2.72 Å and 3 Se (2 at 2.81 and 1 at 2.82 Å)", "Pt": "6 Sc (4 at 2.66 and 2 at 2.70 Å) [octahedron]", "As": "6 Sc at 2.68 to 2.72 Å", "Se1 and Se2": "6 Sc at 2.76 to 2.82 Å"}, "shortest_distances_of_other_pairs_Å": {"Sc–Sc": 3.69, "Pt–Pt": 3.84}, "lowest_mixture_of_other_formulas": [{"formula": "Sc2AsSe", "space_group": "P6_3/mmc", "share_of_atoms": 0.667, "formation_energy_eV_per_atom": -1.767, "structure_is_from": "Alexandria"}, {"formula": "ScPt", "space_group": "Cmcm", "share_of_atoms": 0.167, "formation_energy_eV_per_atom": -1.32, "structure_is_from": "OQMD"}, {"formula": "ScSe", "space_group": "P6_3/mmc", "share_of_atoms": 0.167, "formation_energy_eV_per_atom": -1.836, "structure_is_by_analogy": true}], "energy_above_that_mixture_meV_per_atom": 52}, "structure": {"cell": {"a": 16.989, "b": 3.838, "c": 7.791, "beta": 103.81}, "sites": [["Sc", "4i", 0.1635, 0, 0.0885], ["Sc", "4i", 0.1702, 0, 0.5755], ["Sc", "4i", 0.4984, 0, 0.7623], ["Pt", "2a", 0, 0, 0], ["As", "4i", 0.3335, 0, 0.6663], ["Se", "2c", 0, 0, 0.5], ["Se", "4i", 0.3308, 0, 0.1682]], "relaxed_in": "r²SCAN", "before_relaxation": {"source": "a calculated one from the Alexandria database", "space_group": "C2/m", "cell": {"a": 17.019, "b": 3.852, "c": 7.808, "beta": 103.89}, "sites": [["Sc", "4i", 0.1648, 0, 0.0888], ["Sc", "4i", 0.1703, 0, 0.5759], ["Sc", "4i", 0.4987, 0, 0.7599], ["Pt", "2a", 0, 0, 0], ["As", "4i", 0.3339, 0, 0.6671], ["Se", "2c", 0, 0, 0.5], ["Se", "4i", 0.3313, 0, 0.1684]]}}, "notes_on_the_results": {"notes": ["Through its 2 As and 3 Se, Sc1 shares edges with 8 Sc, and corners with 9 Sc (Sc–As/Se–Sc 86 to 179°). Through its 3 As and 3 Se, Sc2 shares edges with 12 Sc, and corners with 6 Sc (Sc–As/Se–Sc 178 to 180°). Through its 1 As and 3 Se, Sc3 shares edges with 5 Sc, and corners with 10 Sc (Sc–As/Se–Sc 86 to 180°). That count leaves out Pt.", "The formation energy is relative to hcp Sc (ferromagnetic in r²SCAN, unlike the real metal; the moments lower that metal by about 40 meV per Sc atom), fcc Pt, black As (not its usual form) and trigonal Se.", "The ScPt in the mixture lies 15 meV per atom below a measured form, which is in space group Pm-3m (COD 1523662).", "The ScSe in the mixture lies 33 meV per atom below a measured form, which is in space group Fm-3m (COD 1537916).", "No lower state came from starting with parallel or opposed spins."]}, "run_times": {"relaxation_and_ground_state": ["The learned potential PET-MAD, first guess at the structure, which DFT may not use (12 atoms): 14 s on 4 vCPUs (Intel Xeon).", "r²SCAN single point, 4 runs (12 atoms): from 17 s (160 k-points, light settings) to 34 s (36 k-points, spin-polarised) on 4 vCPUs (Intel Xeon), summing to 91 s.", "r²SCAN single point, 9 runs: from 9 s (12 atoms, 135 k-points, spin-polarised, light settings) to 90 s (24 atoms, 96 k-points, spin-polarised, light settings) on 16 vCPUs, summing to 3.7 min.", "r²SCAN relaxation (12 atoms, 160 k-points, 5 steps): 16 s on 16 vCPUs (Intel Xeon).", "r²SCAN single point with band energies (12 atoms, 200 k-points, bands at 282 k-points): 19 s on 16 vCPUs (Intel Xeon).", "r²SCAN single point with density of states (12 atoms, 96 k-points, 768-point k-mesh for the density of states): 13 s on 16 vCPUs (Intel Xeon).", "r²SCAN+SOC single point with density of states (12 atoms, 96 k-points, 768-point k-mesh for the density of states): 57 s on 16 vCPUs (AMD EPYC).", "Together these used 94 vCPU-minutes."]}}